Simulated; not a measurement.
{"formula": "WCoP", "space_group": "Pnma", "property": "electric field gradients and quadrupole couplings", "method": {"name": "r²SCAN", "program": "dft", "known_error": "In our tests on 74 crystals, 83 quadrupole couplings of various elements lay typically 10% from the measured ones, and within 25% four times in five, though small ones can be far off."}, "notes": ["The gradients are for atoms at rest. Vzz is the tensor's principal value of largest size. A coupling is the size of eQVzz/h, for the isotope's tabulated quadrupole moment Q (Stone, IAEA, INDC(NDS)-0833, 2021).", "Spin–orbit coupling is left out, which can move the gradients at and beside W. In our tests it moved some heavy elements' by next to nothing, and Bi's in Bi₂Se₃ by over half.", "We haven't compared a gradient at W with measurement, so the known error doesn't cover it.", "The remaining notes are on the crystal's structure and ground state.", "r²SCAN puts the magnetic metals Cr, Fe and Co too low in energy beside many of their compounds, so one that has been made can seem unstable, most of all where that element is among its competing phases."], "caution": "Some of these results are doubtful; see the notes after them.", "values": {"sites": {"W": {"Vzz_1e21_V_per_m2": -20.4, "asymmetry": 0.01}, "Co": {"Vzz_1e21_V_per_m2": -1.85, "asymmetry": 0.29, "Vzz_axis": "at 24° to its shortest bond (to P)", "isotope": "59Co", "quadrupole_coupling_size_MHz": 18.8, "highest_NQR_line_MHz": 3.99}, "P": {"Vzz_1e21_V_per_m2": -2.51, "asymmetry": 0.93}}}, "structure": {"cell": {"a": 5.751, "b": 3.732, "c": 6.679}, "sites": [["W", "4c", 0.0333, 0.25, 0.1682], ["Co", "4c", 0.1396, 0.25, 0.569], ["P", "4c", 0.2681, 0.25, 0.8786]], "relaxed_in": "r²SCAN", "starting_structure": "a calculated one from the Materials Project"}, "ground_state": {"method": "r²SCAN", "program": "dft", "energy_above_hull_meV_per_atom": 7, "magnetic_order": "none"}, "notes_on_the_results": {"notes": ["By Löwdin's projections, Co's d orbitals hold 8.03 electrons, and dxy + dx²−y² − (dxz + dyz)/2 − dz² is −0.03, with z along the axis of Vzz. These counts move charge from anions to cations, so they compare only between sites with like neighbours, and to about 0.03 electron. A positive imbalance makes Vzz more positive, but uneven p orbitals, which aren't counted, often outweigh it.", "At W and P, a coarser mesh of k-points may change the gradient by up to a quarter, or by 0.04 × 10²¹ V/m² where it is small.", "Where the asymmetry is near 1, Vzz's sign and axis say little."]}, "run_times": {"this_property": ["r²SCAN single point with electric field gradients (12 atoms, 1,344 k-points): 17 s on 16 vCPUs (AMD EPYC).", "r²SCAN single point with electric field gradients (12 atoms, 600 k-points): 21 s on 4 vCPUs (AMD EPYC).", "r²SCAN single point (12 atoms, 600 k-points): 29 s on 4 vCPUs (AMD EPYC).", "Together these used 7.9 vCPU-minutes."]}}